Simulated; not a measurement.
{"formula": "Ti3VMo", "space_group": "P2_1/m", "property": "magnetic moments under pressure", "method": {"name": "r²SCAN, from cells of slightly less and more volume with the shape and atoms relaxed, at 0 K", "program": "dft", "known_error": "In our tests of r²SCAN on three strongly magnetic metals, the net moment's fall with pressure was within 12% of the measured one in two of them, but three times too small in YFe₂, and in 29 crystals whose d ln m/d ln V was 1 or more, another meta-GGA found no magnetic order in half, and typically differed by a factor of two in the rest."}, "notes": ["The remaining notes are on the crystal's structure and ground state.", "r²SCAN can give a metal moments that are too large, or that the real one lacks, and can choose the wrong order."], "structure": {"cell": {"a": 5.297, "b": 4.487, "c": 6.967, "beta": 102.2}, "sites": [["Ti", "2e", 0.1673, 0.25, 0.0329], ["Ti", "2e", 0.323, 0.25, 0.4547], ["Ti", "2e", 0.7556, 0.25, 0.2524], ["V", "2e", 0.5739, 0.25, 0.841], ["Mo", "2e", 0.9416, 0.25, 0.6563]], "relaxed_in": "r²SCAN", "starting_structure": "a calculated one from the Alexandria database"}, "values": {"log_moment_slope_with_log_volume": 3.07, "hydrostatic_bulk_modulus_GPa": 127}, "ground_state": {"method": "r²SCAN", "program": "dft", "energy_above_hull_meV_per_atom": 8, "magnetic_order": "antiferromagnetic"}, "notes_on_the_results": {"notes": ["With 2% less and more volume (steps of 0.02 in ln V), and the shape and atoms relaxed, in the same magnetic order, the pressure changes by +2.62 and −2.46 GPa, which is a bulk modulus of 127 GPa. Each 1% of volume changes a by 0.38%, b by 0.29% and c by 0.34%, and the angles too.", "The integral of the spin density's size, which is 0.72 μB per atom, changes by −6.41% when squeezed and by +5.86% when stretched, so d ln m/d ln V is 3.07."]}, "run_times": {"this_property": ["r²SCAN relaxation in a fixed cell, 7 runs (20 atoms, 288 k-points, spin-polarised): from 67 s (2 steps) to 2.1 min (5 steps) on 16 vCPUs (AMD EPYC), summing to 12 min."]}}